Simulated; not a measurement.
{"film": "amorphous Ga–Zn oxide (Ga:Zn = 1:5)", "defect": "an oxygen vacancy", "method": "Plane-wave PAW DFT in VASP 6.6.1, with the potentials In_d, Ga_d_GW, Zn, O and H, at 450 eV, in a periodic amorphous cell of about 72 metal atoms, made self-consistent at the one k-point (¼, ¼, ¼). Each run begins with a rough one in PBEsol, which in a charged cell gives a BRMIX warning, as it starts from neutral atoms. Every run is a single point at a structure that r²SCAN relaxed in our DFT code, in a cell that a learned potential had quenched. A defect's structure is a minimum from a search about one site. It needn't be the lowest there, nor its charge the stable one. The cell has one defect for about 100 O, and a uniform background cancels any charge. Its O are matched to the perfect film's by the least movement, which also names any vacant site, and a distance from the defect is from the nearest of that site and its H. The O K edge is the absorption of X-rays by one O's 1s electron, in the dipole approximation, as the mean of three polarisations. The cell is made self-consistent, without spin, with a whole 1s electron or half of one taken from that O and from the cell, in the meta-GGA r²SCAN or LAK. With that density held, the empty levels are found at four special k-points. A line's energy is its level, plus the cost in total energy of the whole hole in the same functional, plus one constant for each method, which puts crystalline ZnO's highest peak at 537.6 eV, the median of seven published spectra, which span 1.1 eV. Lines are Gaussians, 1 eV wide at half height, and there are no vibrations or excitations of a second electron. Everything is for 528 to 548 eV. The edge is where the cross-section first reaches 0.25 Mb, the mean energy is weighted by it, and a peak is a maximum that stands out by 3% of the highest. An initial-state shift is the depth of r²SCAN's 1s level with no hole, less the mean in the perfect cell. For that, the levels of the half of the atoms that lie furthest from the defect are aligned with the perfect cell's. The O is the hydroxyl's, or at a vacancy the one within 4 Å whose level the vacancy changes most, up or down. It's compared with the O at the same site of the perfect film. A film's spectrum would be the mean over all its O. The initial-state shifts aren't corrected for the charged defect's periodic images or background. In, Ga and Zn count as bonded to O within 2.65, 2.35 and 2.5 Å, and to H within 2.45, 2.2 and 2.25, and H to O within 1.3.", "film's_making": "The film is modelled by 7 cubic, periodic and stoichiometric cells of 150 atoms, with no surface and no hydrogen of their own. A learned potential cooled each from a melt, at 30 K/ps from 1,900 to 700 K, at no pressure. Most compositions were cooled more slowly, but those like this one then tend to crystallise. 1 more of this film's cells was dropped for beginning to crystallise. r²SCAN relaxed the cells to zero pressure, though a cube keeps a shear stress of about 1 GPa, and aged them: it put a vacancy (neutral, and +2) or a proton at each O, or a hydride beside each metal atom, relaxed, undid that and relaxed again, and kept any form that was over 0.04 eV lower with no O–O or metal–metal bond. A wider search can still find lower ones. A sputtered or ALD film isn't made so, and its structure may differ.", "known_errors": "At three sites in r²SCAN with a whole hole, a 3×3×3 mesh in place of the four k-points changed the cross-section by 1% on average, and moved the edge and peaks by at most 0.1 eV, though a faint peak can come or go. No larger cell was tried, and no second code has repeated a spectrum.", "lab_check": "Six measured peaks of crystalline β-Ga₂O₃, In₂O₃ and Mg(OH)₂ were compared with our nearest ones. On the scale that we had fixed beforehand, from the highest peaks of ZnO and MgO, r²SCAN's with a whole hole were 1.0 eV off on average, or 30% of the peaks' spacing, which misses our bar of 15%. That matched different peaks of MgO, so after seeing the spectra we set the scale here on ZnO alone. On it the miss is 0.5 eV (15%) with a whole hole in either functional, which is no fresh test. Half a hole does as well on the oxides, but gives no separate first peak in the hydroxide. The heights weren't checked, and we found no measured spectrum of a film like these or of a defect.", "series": "O K edges: oxygen vacancies in amorphous Ga–Zn oxide (Ga:Zn = 1:5)", "cell": {"name": "cell 3, site 146", "atoms_with_no_defect": "Ga12 Zn60 O78", "side_Å": 12.41, "film's_density_g/cm³": 5.27}, "charge": "+2", "metals_about_the_vacant_site_in_the_perfect_film": "GaZn3", "atoms_within_4_Å_of_the_defect_or_described_below,_by_their_numbers_in_this_cell,_xyz_in_Å": "the vacant site: 0.00 0.00 0.00; O 140: -0.94 1.16 -0.39; Zn 27: -0.81 -0.36 -1.57; Zn 66: -1.28 0.47 1.56; Zn 67: 1.90 -1.35 -0.27; O 104: 0.30 -2.09 -1.09; Ga 11: 0.43 2.44 -0.22; O 105: 0.18 -0.01 2.74; O 80: 1.74 1.88 -1.40; O 77: 0.92 2.43 1.52; Zn 35: 2.08 -0.15 2.42; O 101: 2.21 -1.98 1.48; O 98: 0.04 -0.22 -3.34; O 121: 2.88 -0.53 -1.66; O 100: -2.54 -1.07 -1.96; Zn 52: 1.71 0.71 -2.92; Zn 60: -2.82 2.05 -0.45; O 93: -2.71 1.79 1.53; O 146: -2.39 -0.75 2.76; Zn 25: -0.65 -3.66 -0.36; Zn 48: 0.59 -2.08 -3.09; O 86: 3.49 0.65 1.37; Zn 46: 3.63 1.10 -0.63; Zn 15: 0.41 1.87 3.38", "about_this_form": ["A wider search in r²SCAN has since found a lower form at this site and charge."], "O": "atom 140", "is": "the most changed O within 4 Å", "neighbours_(and_how_many_O_each_metal_has)": "Ga at 1.88 Å (4 O), Zn at 1.93 Å (4 O), Zn at 2.09 Å (4 O), Zn at 2.10 Å (4 O)", "from_the_defect_Å": 1.54, "in_the_perfect_film": "Ga at 1.86 Å (4 O), Zn at 2.00 Å (4 O), Zn at 2.01 Å (4 O), Zn at 2.16 Å (4 O)", "moved_from_there_Å": 1.32, "initial-state_shift_in_r²SCAN_eV": 0.72, "of_which_the_change_from_the_perfect_film_eV": 0.93, "absorption_in_the_perfect_film": {"cross-section_in_Mb_at_every_0.5_eV_from_528_eV": {"r²SCAN, whole hole": "0.00 0.00 0.00 0.00 0.00 0.01 0.05 0.11 0.24 0.46 0.70 0.94 0.96 0.87 0.81 0.74 0.76 0.85 0.97 1.01 0.85 0.65 0.55 0.54 0.54 0.48 0.44 0.43 0.45 0.53 0.56 0.48 0.42 0.43 0.43 0.43 0.40 0.35 0.32 0.29 0.27", "r²SCAN, half a hole": "0.00 0.00 0.00 0.00 0.01 0.03 0.08 0.15 0.25 0.38 0.59 0.81 0.93 0.99 0.93 0.84 0.83 0.95 1.08 1.15 1.04 0.84 0.73 0.72 0.68 0.63 0.58 0.54 0.60 0.69 0.65 0.56 0.54 0.54 0.55 0.53 0.45 0.41 0.36 0.32 0.31", "LAK, whole hole": "0.00 0.00 0.00 0.00 0.00 0.02 0.05 0.12 0.26 0.46 0.71 0.94 0.93 0.84 0.78 0.72 0.75 0.84 0.94 0.96 0.79 0.61 0.53 0.53 0.52 0.46 0.42 0.42 0.44 0.49 0.53 0.47 0.41 0.43 0.43 0.42 0.39 0.34 0.31 0.28 0.26"}, "peaks_in_eV_(and_Mb)": {"r²SCAN, whole hole": "533.7 (0.98), 537.4 (1.01), 542.9 (0.56)", "r²SCAN, half a hole": "534.5 (0.99), 537.4 (1.15), 542.6 (0.70)", "LAK, whole hole": "533.7 (0.97), 537.3 (0.97), 542.9 (0.53)"}, "edge_eV": {"r²SCAN, whole hole": 532.03, "r²SCAN, half a hole": 531.99, "LAK, whole hole": 531.98}, "mean_energy_eV": {"r²SCAN, whole hole": 538.67, "r²SCAN, half a hole": 538.97, "LAK, whole hole": 538.63}}, "absorption_with_the_defect": {"cross-section_in_Mb_at_every_0.5_eV_from_528_eV": {"r²SCAN, whole hole": "0.00 0.00 0.00 0.00 0.00 0.00 0.01 0.03 0.11 0.35 0.75 1.06 1.11 1.11 1.05 0.92 0.86 0.76 0.69 0.71 0.69 0.65 0.57 0.49 0.49 0.51 0.51 0.48 0.46 0.45 0.43 0.40 0.41 0.41 0.42 0.42 0.42 0.41 0.39 0.35 0.33", "r²SCAN, half a hole": "0.00 0.00 0.00 0.00 0.00 0.00 0.02 0.07 0.17 0.36 0.62 0.85 1.04 1.16 1.15 1.13 1.06 0.89 0.85 0.87 0.85 0.81 0.70 0.67 0.69 0.67 0.62 0.58 0.56 0.53 0.50 0.49 0.50 0.50 0.50 0.51 0.50 0.49 0.45 0.41 0.39", "LAK, whole hole": "0.00 0.00 0.00 0.00 0.00 0.00 0.01 0.04 0.16 0.45 0.86 1.06 1.06 1.05 0.96 0.86 0.81 0.71 0.66 0.68 0.67 0.62 0.54 0.47 0.47 0.49 0.48 0.46 0.44 0.43 0.41 0.38 0.40 0.40 0.41 0.41 0.41 0.40 0.39 0.36 0.34"}, "peaks_in_eV_(and_Mb)": {"r²SCAN, whole hole": "534.4 (1.11)", "r²SCAN, half a hole": "534.6 (1.17)", "LAK, whole hole": "534.3 (1.06), 540.6 (0.49)"}, "edge_eV": {"r²SCAN, whole hole": 532.34, "r²SCAN, half a hole": 532.24, "LAK, whole hole": 532.19}, "mean_energy_eV": {"r²SCAN, whole hole": 538.69, "r²SCAN, half a hole": 538.94, "LAK, whole hole": 538.61}}, "change_from_the_perfect_film_eV": {"edge": {"r²SCAN, whole hole": 0.31, "r²SCAN, half a hole": 0.25, "LAK, whole hole": 0.2}, "mean energy": {"r²SCAN, whole hole": 0.02, "r²SCAN, half a hole": -0.02, "LAK, whole hole": -0.02}}, "run_times": ["r²SCAN ground state, with core levels and field gradients, in VASP, 2 runs (149 to 150 atoms): 329 to 536 s each on 16 vCPUs (AMD EPYC).", "r²SCAN single point with a core hole, and its absorption at that density, in VASP, 2 runs (149 to 150 atoms): 893 to 1,184 s each on 16 vCPUs (Intel Xeon).", "r²SCAN single point with half a core hole, and its absorption at that density, in VASP, 2 runs (149 to 150 atoms): 1,484 to 1,590 s each on 16 vCPUs (AMD EPYC, Intel Xeon).", "LAK single point with a core hole, and its absorption at that density, in VASP, 2 runs (149 to 150 atoms): 1,179 to 1,410 s each on 16 vCPUs (AMD EPYC, Intel Xeon).", "LAK ground state, with core levels and field gradients, in VASP, 2 runs (149 to 150 atoms): 434 to 605 s each on 16 vCPUs (AMD EPYC, Intel Xeon)."]}